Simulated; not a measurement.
{"formula": "BaPdIrO6", "space_group": "P312", "property": "piezoelectric response", "method": {"name": "r²SCAN, from the Berry phases and stresses of strained cells, the Born charges and the vibrations at Γ, at 0 K, with those charges from Berry phases, and with the electronic permittivity in HSE06, in its magnetic order", "program": "dft", "known_error": "In our tests of r²SCAN on three crystals like wurtzite, d₃₃ was 2 to 20% from the measured one, and a soft crystal's coefficients, or those whose electrons' and atoms' parts largely cancel, can be much further off; none of those tests was on a magnet."}, "notes": ["Perturbation theory here doesn't take r²SCAN with spin, so the electronic permittivity, on which k² and g rest in part, is HSE06's. In our tests HSE06's electronic permittivity was 5% below the measured one in MnO, and 7 to 25% below PBEsol+U's in four oxides.", "The coefficients are the independent ones of one domain, in Voigt's notation, with x along a and y in the plane of a and b. e is for a held strain, and d for a free crystal. Both change sign in the inverted crystal.", "The values leave out spin–orbit coupling.", "The remaining notes are on the crystal's structure and ground state.", "The magnetic orders were compared without spin–orbit coupling, which is strong on Ir, and can change which is lowest.", "r²SCAN can choose the wrong magnetic order, or give one to a crystal that really has none."], "caution": "The crystal's structure or ground state is in some doubt; see the notes after the results.", "structure": {"cell": {"a": 5.228, "c": 5.766}, "sites": [["Ba", "1a", 0, 0, 0], ["Pd", "1d", "1/3", "2/3", 0.5], ["Ir", "1f", "2/3", "1/3", 0.5], ["O", "6l", 0.3784, 0.0094, 0.6859]], "relaxed_in": "r²SCAN", "starting_structure": "a calculated one from the Alexandria database"}, "values": {"largest_longitudinal_e_C_per_m2": 0.17, "largest_longitudinal_d_pC_per_N": 3.2, "largest_shear_d_pC_per_N": 7.6, "size_of_hydrostatic_d_pC_per_N": 0.0, "largest_longitudinal_g_mV_m_per_N": 22.9, "largest_thickness_coupling_k2_percent": 0.1, "largest_shear_thickness_coupling_k2_percent": 1.0, "largest_clamped_film_e31f_C_per_m2": 0.34, "largest_harvesting_figure_GPa": 0.85, "e_C_per_m2": {"e14": -0.13, "e22": -0.17}, "d_pC_per_N": {"d14": -6.2, "d22": -3.2}, "elastic_constants_GPa": {"C11": 176, "C12": 95.6, "C13": 64.3, "C33": 114, "C44": 34.3, "C15": -13.2}}, "ground_state": {"method": "r²SCAN", "program": "dft", "energy_above_hull_meV_per_atom": 11, "magnetic_order": "antiferromagnetic"}, "notes_on_the_results": {"notes": ["The longitudinal e is largest in size along the lattice's [1 −1 0], at −0.17 C/m². Of that, +0.18 comes from the electrons with the atoms held, and −0.35 from the atoms' shifts, which follow the vibration at 497 cm⁻¹ (82% O and 15% Pd, by kinetic energy).", "A plate's most nearly longitudinal thickness vibration has a coupling k² of up to 0.1%, with the plate's normal along the lattice's [1 −1 0]. Along it, the static permittivity with the cell held is 15.5, and the stiffness against stretching is 176 GPa. A shear thickness vibration's k² is up to 1.0%, with the normal along (x, y, z) = (−0.86, 0.00, 0.51). Its motion is along (x, y, z) = (0.00, 1.00, 0.00), with an e of 0.19 C/m² in size and a stiffness at zero field of 27.1 GPa. The static permittivity along that normal is 14.3.", "In a film that its substrate holds in the plane, the transverse coefficient e₃₁,f, which is the charge on its faces for a stretch in the plane, is up to 0.34 C/m² in size, with the film's normal along the lattice's [1 −1 0]. With that normal, e₃₁,f is +0.34 C/m² for a stretch along (x, y, z) = (0.44, 0.77, −0.46), against −0.01 for one across that. Of the +0.34, −0.50 comes from the electrons with the atoms held, and +0.84 from the atoms' shifts, to which the vibration at 497 cm⁻¹ (82% O and 15% Pd, by kinetic energy) gives +0.93. The harvesting figure e₃₁,f²/ε is up to 0.85 GPa, with the normal along the lattice's [1 −1 0], where the film's relative permittivity is 15.5.", "In size, the largest longitudinal d is 3.2 pC/N, along the lattice's [1 −1 0]. The largest voltage coefficient g of a plate with electrodes on its faces, which is d over the free crystal's permittivity, both along its normal, is 22.9 mV m/N, along the lattice's [1 −1 0]. The largest shear coefficient of any cut is 7.6 pC/N in size, with the field along (x, y, z) = (−0.93, 0.00, 0.38), and the shear in a plane that contains the field. The crystal isn't polar, so an equal pressure on all sides gives no polarisation.", "For comparison, the crystal was relaxed again and calculated wholly in PBEsol, with a U of 2.5 eV on Ir. Its volume there is 1.7% smaller. Its gap on the k-mesh is then 0.39 eV. That gives a largest longitudinal e of 0.16 C/m² and d of 3.0 pC/N. That relaxation, and any run in PBEsol with phonons or Berry phases, count in this record's times, but not in its values.", "The remaining notes are on the crystal's structure and ground state.", "Without a U, the gap in r²SCAN of a compound with moments on an open d shell can be several times too narrow."]}, "run_times": {"this_property": ["r²SCAN finite-difference Γ-point phonons with their ground state (18 atoms, 196 k-points, spin-polarised): 5.6 min on 16 vCPUs (Intel Xeon).", "r²SCAN single point with Berry-phase polarisation, 15 runs (18 atoms, spin-polarised): from 13 s to 2.2 min (both of those: 196 k-points) on 16 vCPUs (Intel Xeon), summing to 17 min.", "HSE06 single point (18 atoms, 48 k-points, spin-polarised): 61 s on 16 vCPUs (Intel Xeon).", "HSE06 DFPT permittivity and Born charges with their ground state (18 atoms, 48 k-points, further k-points of its own for the field's response, spin-polarised): 5.4 min on 32 vCPUs (Intel Xeon).", "PBEsol+U single point, 14 runs (18 atoms, spin-polarised): from 10 s (32 k-points, light settings) to 31 s (196 k-points) on 4 vCPUs (AMD EPYC), summing to 4.4 min.", "PBEsol+U search for the lowest filling of the orbitals, 2 runs (18 atoms, 12 k-points, spin-polarised, light settings): 7 to 8 s each on 4 vCPUs (AMD EPYC).", "PBEsol+U relaxation (18 atoms, 75 k-points, spin-polarised, 5 steps): 15 s on 16 vCPUs (AMD EPYC).", "PBEsol+U single point with band energies, 2 runs (18 atoms, 196 k-points, spin-polarised): 20 s (bands at 40 k-points) and 23 s (bands at 70 k-points) on 16 vCPUs (AMD EPYC).", "PBEsol+U DFPT Γ-point phonons, permittivity and Born charges with their ground state (18 atoms, 196 k-points, further k-points of its own for the field's response, spin-polarised): 3.2 min on 16 vCPUs (Intel Xeon).", "PBEsol+U single point with Berry-phase polarisation, 5 runs (18 atoms, 324 k-points, spin-polarised): 22 to 49 s each on 16 vCPUs (Intel Xeon), summing to 3.4 min.", "Together these used 12 vCPU-hours."]}}